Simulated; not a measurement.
{"formula": "TiO2", "space_group": "P4_2/mnm", "property": "a dopant's or impurity's charge states, levels and formation energy", "of": {"defect": "interstitial Mg"}, "series": ["Guests between the atoms in TiO2 (P4_2/mnm)", "Mg between the atoms in different crystals"], "results": {"r²SCAN": {"method": {"name": "r²SCAN supercell at one k-point, searched from several starting structures in PBEsol, corrected for its size, and set against HSE06's band edges, with the energies of the states that are stable or nearly so from a larger supercell of 192 atoms", "program": "VASP 6.6.1 for the supercells and the alignment of the band edges, and our DFT code for the host's permittivities, gap in HSE06 and competing phases, with our own scripts for the search, the relaxations and the size correction", "known_error": "As it's run here, against 10 measured levels of interstitials (all in Si or Ge), this method was 0.08 eV off on average, or 7% of the gap (18% at worst), where guessing mid-gap is 27% off. Any that it didn't find in the gap (2) count as at its edge. That passed our mark. The tests of the method as it's run here weren't blind: the calculation, and our rules for which values count, were refined after results on those cases had been seen, though nothing was fitted to them. Formation energies were checked only for 8 interstitial 3d metals in Si, and were 0.43 eV (16%) from measured ones on average, and mostly too low.", "formation_energies": "They are VASP's, all lowered by 0.10 eV, which is our DFT code's difference from it on single points at a charge of +2, each with its own elements. That is because VASP's PAW files here are lighter."}, "values": {"host_band_gap_in_HSE06_eV": 3.38, "stable_charges": [2, 1, 0], "further_charges_may_be_stable": true, "transition_levels": [{"charges": "+2/+1", "rests_on": "the carrier's orbital in the distorted cell without it, which avoids self-interaction", "above_valence_band_eV": 3.25, "below_conduction_band_eV": 0.13, "kind": "electron localised at the defect"}, {"charges": "+1/0", "above_valence_band_eV": null, "below_conduction_band_eV": null}], "formation_energy_with_fermi_level_at_valence_band_top_eV": {"+2": -4.4, "+1": -1.16, "0": null}, "formation_energy_with_fermi_level_in_mid_gap_eV": -1.02, "growth_for_these_energies": {"favours_the_defect": "most", "chemical_potentials_from_elements_at_0_K_eV": {"Mg": -2.63}, "in_equilibrium_with": ["solid Mg₁₁Ti₂₅O₆₀ from the Materials Project", "solid Ti₉O₁₇ from the Materials Project"]}, "unpaired_electrons": {"+2": 0, "+1": 1}}, "bader_charges": {"method": "Bader's partition of r²SCAN's density in our DFT code, on VASP's structures and spins, in units of e. They are usually much smaller than formal charges.", "by_the_cell's_charge": {"+2": {"guest": 1.73, "nearest_neighbours": [{"element": "O", "count": 6, "mean_charge": -1.3, "in_the_perfect_crystal": -1.19}]}}}, "second_code": {"method": "Our DFT code repeated the stable states in r²SCAN as single points on VASP's structures and spins, with its own PAW files and its own energies of the elements. It then searched each for a lower electronic state, with the spin free and the atoms held. The structures, the band edges, any change in a larger supercell and any hydrogen-like estimate are taken from the first calculation, so those aren't checked. For a localised carrier only the closed shell at its structure was repeated, since its energy is taken from that.", "levels_above_valence_band": {"(+2/+1)": {"VASP_eV": 3.25, "dft_eV": 3.28, "difference_as_percent_of_the_gap": 0.9}}, "formation_energy_from_the_elements_in_mid_gap": {"VASP_eV": -3.56, "dft_eV": -3.65, "difference_as_percent": -2.7}, "search_by_charge": {"+2": "It found no state more than 0.05 eV lower."}}}, "HSE06": {"method": {"name": "HSE06 supercell at one k-point, with the atoms relaxed from where r²SCAN left them after a search in PBEsol, and corrected for its size, with r²SCAN's changes of energy in a larger supercell of 192 atoms", "program": "Our DFT code, after the semilocal runs in VASP 6.6.1, with our own scripts for the search, the relaxations and the size correction", "known_error": "As it's run here, against 9 measured levels of interstitials (all in Si or Ge), this method was 0.13 eV off on average, or 12% of the gap (28% at worst), where guessing mid-gap is 26% off. Any that it didn't find in the gap (2) count as at its edge. That missed our pass mark, since it lacked over a fifth of the levels. It gave no value for 1 more. The tests of the method as it's run here weren't blind: the calculation, and our rules for which values count, were refined after results on those cases had been seen, though nothing was fitted to them."}, "values": {"host_band_gap_eV": 3.42, "stable_charges": [2, 1, 0], "further_charges_may_be_stable": true, "transition_levels": [{"charges": "+2/+1", "above_valence_band_eV": 3.27, "below_conduction_band_eV": 0.14}, {"charges": "+1/0", "above_valence_band_eV": null, "below_conduction_band_eV": null}]}, "second_code": {"method": "For a random sample, VASP repeated this study in HSE06 with its own PAW files, from the same structures of r²SCAN's, which it relaxed. It shares the host's gap, the step from the supercell's k-point to the valence-band top, the permittivity and r²SCAN's changes in a larger supercell. It tried only the spins that r²SCAN had, and made no search for a lower state.", "levels_above_valence_band": {"(+2/+1)": {"dft_eV": 3.27, "VASP_eV": 3.22, "difference_as_percent_of_the_gap": -1.6}}, "formation_energy_from_the_elements_in_mid_gap": {"dft_eV": -3.81, "VASP_eV": -3.76, "difference_as_percent": 1.2}}}, "DD-RSH-CAM": {"method": {"name": "DD-RSH-CAM supercell at one k-point, with the atoms relaxed from where r²SCAN left them after a search in PBEsol, and corrected for its size, with r²SCAN's changes of energy in a larger supercell of 192 atoms", "program": "Our DFT code, after the semilocal runs in VASP 6.6.1, with our own scripts for the search, the relaxations and the size correction", "known_error": "As it's run here, against 9 measured levels of interstitials (all in Si or Ge), this method was 0.23 eV off on average, or 20% of the gap (54% at worst), and mostly too high, where guessing mid-gap is 26% off. Any that it didn't find in the gap (2) count as at its edge. That missed our pass mark, since it lacked over a fifth of the levels. It gave no value for 1 more. The tests of the method as it's run here weren't blind: the calculation, and our rules for which values count, were refined after results on those cases had been seen, though nothing was fitted to them."}, "values": {"host_band_gap_eV": 4.12, "stable_charges": [2, 1, 0], "further_charges_may_be_stable": true, "transition_levels": [{"charges": "+2/+1", "above_valence_band_eV": 3.52, "below_conduction_band_eV": 0.6}, {"charges": "+1/0", "above_valence_band_eV": null, "below_conduction_band_eV": null}], "capture_of_a_carrier": {"charge_before": 1, "captures": "hole", "zero_phonon_line_eV": 3.52, "relaxation_energy_eV": 1.12, "mean_phonon_energy_meV": 83, "huang_rhys_factor": 13.6, "classical_barrier_to_nonradiative_capture_eV": 1.28, "emission_peak_if_radiative_eV": 2.39, "emission_width_at_300_K_eV": 0.75}}, "second_code": {"method": "For a random sample, VASP repeated this study in DD-RSH-CAM with its own PAW files, from the same structures of r²SCAN's, which it relaxed. It shares the host's gap, the step from the supercell's k-point to the valence-band top, the permittivity and r²SCAN's changes in a larger supercell. It tried only the spins that r²SCAN had, and made no search for a lower state.", "levels_above_valence_band": {"(+2/+1)": {"dft_eV": 3.52, "VASP_eV": 3.46, "difference_as_percent_of_the_gap": -1.4}}}}}, "agreement": "The functionals r²SCAN, HSE06 and DD-RSH-CAM agree that this defect can turn positive (a donor level), and that it is stable at a charge of +2, +1 and 0. A level counts here however deep it is, and needn't dope the crystal. Further charges may be stable in each. The one level that can be compared is (+2/+1): r²SCAN, HSE06 and DD-RSH-CAM put it 96%, 96% and 85% of the way up their gaps, and differ by 11% of the gap. Levels that aren't settled in r²SCAN, HSE06 and DD-RSH-CAM are left out of this comparison, and may differ more. These results aren't independent: the hybrids start from r²SCAN's structures and spins, or from each other's, and try no other charge, and r²SCAN takes HSE06's band edges.", "formation_energy_from_the_elements_in_mid_gap": {"about": "The guest comes from its element at 0 K, and any atom that it replaces returns to its own, so no compound limits their chemical potentials. The Fermi level is in the middle of HSE06's gap, and each method has its own lowest charge there. The elements have r²SCAN's structures and magnetic orders in each method, but for weak moments and moves worth under 0.05 eV, and any change that r²SCAN found in a larger supercell is added in each. Unless it's noted otherwise, the r²SCAN and rev-vdW-DF2 values are VASP's, shifted by our DFT code's difference from it on single points in r²SCAN. The HSE06 value comes from the same code and supercells as its levels, with no dispersion forces. The rev-vdW-DF2 value comes from single points in VASP on r²SCAN's structures and spins, at each charge within 0.5 eV of the lowest in r²SCAN. HSE06's and rev-vdW-DF2's formation energies haven't been checked against measurements.", "r²SCAN": {"program": "VASP, shifted towards our DFT code", "charge": 2, "energy_eV": -3.65}, "HSE06": {"program": "our DFT code", "charge": 2, "energy_eV": -3.81, "by_charge_with_fermi_level_at_valence_band_top_eV": {"+2": -7.23, "+1": -3.95}}, "rev-vdW-DF2": {"program": "VASP, shifted towards our DFT code", "charge": 2, "energy_eV": -3.34}, "agreement": {"on_the_sign": "they agree", "spread_eV": 0.47, "spread_as_percent_of_the_mean_size": 13}}, "explaining_quantities": {"about": "These are for the first supercell, and the charges that came out stable, except those whose energy is only an estimate. Each functional relaxes from the last one's structure, and stops once it's predicted to gain under 8 meV more (16 in r²SCAN, after its first step), so distances may be a few hundredths of an Å off its own minimum, or still the last one's. One k-point can split bonds that should be equal, by as much as 6% for a soft centre in a narrow gap, and so a splitting of that size doesn't show a real distortion. A guest's move off its site may be false too. Orbitals are Kohn–Sham ones at the supercell's one k-point, which misses the band edges, and count from that functional's own valence-band top with no correction for the cell's charge, so they aren't transition levels. The nearest atoms needn't all be bonded.", "host_band_edges_on_r²SCAN's_structure_with_the_mean_potentials_aligned": {"r²SCAN": {"valence_band_top_eV": 0.0, "conduction_band_bottom_eV": 2.19}, "HSE06": {"valence_band_top_eV": -0.63, "conduction_band_bottom_eV": 2.75}}, "r²SCAN": {"moments_and_shares": "within VASP's atomic spheres", "by_charge": {"+2": {"nearest_atoms_Å": {"O": [1.87, 1.87, 2.06, 2.06, 2.06, 2.06]}, "largest_move_of_a_host_atom_Å": 0.35, "the_cell's_moment_μB": 0, "highest_filled_orbital": {"eV": -0.22, "percent_on_the_guest": 0}, "lowest_empty_orbital": {"eV": 2.43, "percent_on_the_guest": 0}}, "+1": {"nearest_atoms_Å": {"O": [1.87, 1.87, 2.06, 2.06, 2.06, 2.06]}, "largest_move_of_a_host_atom_Å": 0.35, "percent_of_the_trapped_carrier_on_the_guest": 0}}}, "HSE06": {"moments_and_shares": "Hirshfeld's and Voronoi's, in our DFT code", "by_charge": {"+2": {"nearest_atoms_Å": {"O": [1.87, 1.87, 2.07, 2.07, 2.07, 2.08]}, "largest_move_of_a_host_atom_Å": 0.38, "the_cell's_moment_μB": 0, "highest_filled_orbital": {"eV": -0.24, "percent_on_the_guest": 0}, "lowest_empty_orbital": {"eV": 3.68, "percent_on_the_guest": 0}}, "+1": {"nearest_atoms_Å": {"O": [1.87, 1.87, 2.07, 2.07, 2.07, 2.08]}, "largest_move_of_a_host_atom_Å": 0.38, "the_cell's_moment_μB": 1, "moment_on_the_guest_μB": 0.0, "highest_filled_orbital": {"eV": 2.18, "percent_on_the_guest": 0}, "lowest_empty_orbital": {"eV": 3.6, "percent_on_the_guest": 0}}}}, "DD-RSH-CAM": {"moments_and_shares": "Hirshfeld's and Voronoi's, in our DFT code", "by_charge": {"+2": {"nearest_atoms_Å": {"O": [1.86, 1.86, 2.07, 2.07, 2.07, 2.08]}, "largest_move_of_a_host_atom_Å": 0.37, "the_cell's_moment_μB": 0, "highest_filled_orbital": {"eV": -0.25, "percent_on_the_guest": 0}, "lowest_empty_orbital": {"eV": 4.36, "percent_on_the_guest": 0}}, "+1": {"nearest_atoms_Å": {"O": [1.86, 1.86, 2.07, 2.07, 2.07, 2.08]}, "largest_move_of_a_host_atom_Å": 0.37, "the_cell's_moment_μB": 1, "moment_on_the_guest_μB": 0.0, "highest_filled_orbital": {"eV": 1.76, "percent_on_the_guest": 0}, "lowest_empty_orbital": {"eV": 4.27, "percent_on_the_guest": 0}}}}}, "structure": {"host": {"relaxed_in": "r²SCAN", "relaxed_by": "our DFT code", "cell": {"a": 4.596, "c": 2.953}, "sites": [["Ti", "2a", 0, 0, 0], ["O", "4f", 0.3046, 0.3046, 0]], "starting_structure": "a measured one from the Crystallography Open Database"}, "defect_in_r²SCAN": {"supercell_vectors_Å": [[9.193, 0.0, -2.953], [0.0, 4.596, -8.859], [4.596, 9.193, 0.0]], "the_16_nearest_atoms_from_the_guest_by_charge_Å": {"+2": [["O", 1.02, -1.57, 0.0], ["O", -1.03, 1.57, 0.0], ["O", 1.32, 0.79, -1.36], ["O", 1.32, 0.79, 1.37], ["O", -1.32, -0.8, 1.37], ["O", -1.32, -0.8, -1.37], ["Ti", 2.64, -0.05, 0.0], ["Ti", -2.64, 0.05, -0.01], ["Ti", 0.02, -2.43, -1.5], ["Ti", -0.04, 2.44, 1.5], ["Ti", -0.08, 2.45, -1.5], ["Ti", 0.06, -2.46, 1.49], ["O", 0.92, 3.19, 0.0], ["O", -0.93, -3.2, 0.0], ["O", -0.9, 1.42, -2.93], ["O", 0.88, -1.42, -2.94]], "+1": [["O", 1.03, -1.57, 0.02], ["O", -1.03, 1.57, 0.0], ["O", 1.31, 0.8, 1.37], ["O", -1.32, -0.8, -1.36], ["O", 1.32, 0.8, -1.36], ["O", -1.32, -0.79, 1.37], ["Ti", -2.64, 0.04, 0.0], ["Ti", 2.64, -0.05, 0.01], ["Ti", 0.06, -2.45, 1.47], ["Ti", -0.02, 2.43, 1.5], ["Ti", 0.02, -2.41, -1.55], ["Ti", -0.06, 2.45, -1.49], ["O", 0.92, 3.19, 0.0], ["O", -0.93, -3.21, 0.01], ["O", 0.92, -1.39, -2.9], ["O", -0.9, 1.41, -2.93]]}}}, "notes": {"on all the methods": ["Charges from +2 to 0 were calculated, in a supercell of 78 atoms whose images lie 9.7 Å apart. There, at one mean-value k-point, away from Γ, VASP relaxed 20 defect structures with PBEsol, and then, with r²SCAN, the best at each charge that the defect held. A relaxation stops, often at its first step in the second functional, once it is predicted to gain under 4 meV more in the first or 8 meV in the second (16 after its first step), and that gain is counted. One that runs out of steps may have up to 50 meV left. The size correction (after Kumagai and Oba) uses a static permittivity of over 200. Of the structures in PBEsol, 12 began from random places, at a charge of +2. Where PBEsol left other forms near the best there, the lowest few were relaxed in r²SCAN too. That stage found no clearly lower state that is counted.", "Only its likeliest places and some random ones were calculated, so a lower one may have been missed.", "A guest that takes a host atom's site, and leaves that atom between the others, can count as this defect too, but the search often misses such forms. The values aren't compared with those of the two as separate defects, which may cost less.", "Only the nearest neighbours are listed, so longer bonds may be left out.", "Every value leaves out spin–orbit coupling, which in r²SCAN hardly changes the host's gap.", "The host was relaxed with its symmetry kept. On a coarser k-mesh that both codes took, VASP's gap with the supercell's PAW files differs from our DFT code's in HSE06 by −0.077 eV (−2.3%), and in DD-RSH-CAM by −0.083 eV (−2.1%). The conduction-band bottom is set by our DFT code's gap, so depths below it from VASP's cells would change by as much against VASP's own.", "DD-RSH-CAM's share of exact exchange comes from the electronic permittivity in r²SCAN, and wasn't made self-consistent. Fitted to the screening in the random-phase approximation on r²SCAN's bands, its inverse range is 1.44 Å⁻¹.", "The search can still miss a lower structure. In 91 settled defects of a random sample, twelve further random starting structures at each charge that they held lowered the least energy at some Fermi level by over 0.1 eV in 11, in r²SCAN's first supercell. The median of those falls was 0.4 eV (17% of the gap), and the largest 1.9 eV. Counting unstable charges too, 27 of 424 states fell by over 0.1 eV. This record's values include no such further random structures.", "To scale any error here, 0.1 eV is 3% of this crystal's gap in HSE06. The tests and other runs of ours that the methods' notes cite mostly used earlier builds of the programs."], "on r²SCAN": ["Aligned by the mean electrostatic potential, HSE06's valence-band top lies 0.63 eV below r²SCAN's, and its conduction-band bottom 0.56 eV above r²SCAN's, whose gap is 2.19 eV with the supercell's settings. Unless it is said below, a deep level stays put while those edges move, so its depth changes by that edge's shift.", "With r²SCAN, VASP also relaxed the states that are stable or nearly so in a larger supercell, of 192 atoms whose images lie 13.0 Å apart, and corrected them likewise. That changed their energies by +0.02 eV at +2 and +0.01 eV at +1 with the electron trapped. The results include those changes, while the structures are the first cell's. Any other charge takes the change of the nearest one that was repeated without a trapped carrier. Counting from the valence-band top, the first cell alone gave (+2/+1) at 3.25 eV; (+1/0) not settled.", "At the level (+2/+1) the electron is localised on a single Ti (one with 6 O neighbours). Its energy is taken from the orbital that it fills, in the distorted cell with that orbital empty, since r²SCAN would spread it out, and moves with the conduction-band bottom from r²SCAN to HSE06. The level (+1/0) isn't given: a further electron may well be held like the one before it, but this method can't show how deeply. It isn't known whether the defect can turn negative.", "At a charge of +2, it has 6 O at 1.87 to 2.06 Å. At a charge of +1 the defect has the localised electron. 58% of its orbital is on one Ti, with 22% in all on two more Ti nearby. The first Ti's 6 bonds to O, of 1.93 to 1.98 Å, lengthen by between 0.00 and 0.08 Å.", "From its element at 0 K, whatever else that would form, it costs 2.63 eV less.", "These further numbers aren't settled. The distortion that traps the electron costs 0.64 eV, so that its light would peak at 2.61 eV.", "These numbers aren't settled, and are only for information. With the Fermi level at the valence-band top, the formation energy came out at 2.22 eV or less at a charge of 0. A bound isn't a run's energy, but that of the next charge with a weakly bound carrier added.", "O₂ is taken as no richer than at 1000 K and 1 bar, and all else is at 0 K. With the Fermi level less than 2.20 eV above the valence-band top its energy is below zero, so it would form until it had pushed the Fermi level back.", "In such a compound of Ti, HSE06's gap may be too wide as well as too narrow, and the levels' depths err with it. The edges' error also passes into the formation energies of charged states, and of those with a shallow or localised carrier.", "The chemical potentials rest on energies at 0 K in r²SCAN, by our DFT code, of the elements, the host and any competing phases, each relaxed within its symmetry and searched for lower magnetic states in small cells. Those phases were picked from lists of known and predicted crystals by earlier calculations and learned potentials' estimates, so one may have been missed. Unmeasured cells that seem to be only the host with a little of the guest weren't counted.", "The potentials depend on a compound of which our lists have no measured structure. If it isn't really so stable, the defect would usually cost less."], "on HSE06": ["Our DFT code then relaxed the perfect cell and two of the defect's structures in HSE06, on the same lattice. The perfect cell's atoms moved by up to 0.01 Å, which gained 0.06 eV, and the defect's structures were given the same moves beforehand. The valence-band top and the gap of 3.42 eV are HSE06's by our DFT code for the crystal's own cell, whose atoms were relaxed likewise, but on a k-mesh and with its symmetry kept. That widened the gap by 0.04 eV.", "At each structure's end our DFT code searched for a lower electronic state, with the net spin free. The atoms were held in that search, so it can miss a state that is lower only once they have moved. For the states that count it found none more than 0.03 eV lower.", "With r²SCAN, VASP also relaxed the states that are stable or nearly so in a larger supercell, of 192 atoms whose images lie 13.0 Å apart, and corrected them likewise. That changed their energies by +0.02 eV at +2 and +0.01 eV at +1. HSE06 wasn't run in that cell, and its energies at those charges are given the same changes. Any other charge takes the change of the nearest one that was repeated without a trapped carrier. Where its own electron is spread and not trapped, that state takes the change of the one without it.", "As the Fermi level rises through the gap, the defect's charge goes from +2 to +1, then 0. (+2/+1) lies 3.27 eV above the valence-band top and 0.14 eV below the conduction-band bottom. (+1/0) isn't settled: at a charge of 0, a further electron may well be held like the one before it, but this method can't show by how much. It isn't known whether the defect can turn negative.", "Counting from the valence-band top, the study from r²SCAN's energies, in HSE06's gap of 3.38 eV on r²SCAN's structure, has (+2/+1) at 3.25 eV; (+1/0) not settled. That study's energy at a charge of +1 isn't plain r²SCAN's, whose self-interaction tends to spread a carrier. The trapped electron's energy is taken from its orbital, as calculated in the same structure without that carrier.", "At a charge of +2, it has 6 O at 1.87 to 2.08 Å. At a charge of +1, with one unpaired electron and 73% of the atoms' spin on one Ti, it has 6 O at 1.87 to 2.08 Å.", "The defect's own relaxation in HSE06 gained 0.09 eV at +2 and 0.15 eV at +1.", "In such a compound of Ti, HSE06's gap may be too wide as well as too narrow, and the levels' depths err with it."], "on DD-RSH-CAM": ["Our DFT code then relaxed the perfect cell and two of the defect's structures in DD-RSH-CAM, on the same lattice. The perfect cell's atoms moved by up to 0.02 Å, which gained 0.12 eV, and the defect's structures were given the same moves beforehand. The valence-band top and the gap of 4.12 eV are DD-RSH-CAM's by our DFT code for the crystal's own cell, whose atoms were relaxed likewise, but on a k-mesh and with its symmetry kept. That widened the gap by 0.07 eV. DD-RSH-CAM's share of exact exchange falls from 100% at short range to 14% at long range, which is the inverse of the crystal's electronic permittivity, and is half way between at 0.3 Å. Where a band edge is made of d levels whose shell isn't full, DD-RSH-CAM's gap can be far too wide: by 1 to 3 eV in the monoxides from MnO to NiO (Liu et al., 2020, J. Phys.: Condens. Matter 32, 015502). In our tests it is 0.7 eV too wide in TiO₂, whose shell is empty, and in LiCoO₂, whose cobalt has no moment, it is 6.5 eV where HSE06 gives 4.2.", "At each structure's end our DFT code searched for a lower electronic state, with the net spin free. The atoms were held in that search, so it can miss a state that is lower only once they have moved. For the states that count it found none more than 0.03 eV lower.", "With r²SCAN, VASP also relaxed the states that are stable or nearly so in a larger supercell, of 192 atoms whose images lie 13.0 Å apart, and corrected them likewise. That changed their energies by +0.02 eV at +2 and +0.01 eV at +1. DD-RSH-CAM wasn't run in that cell, and its energies at those charges are given the same changes. Any other charge takes the change of the nearest one that was repeated without a trapped carrier. Where its own electron is spread and not trapped, that state takes the change of the one without it.", "As the Fermi level rises through the gap, the defect's charge goes from +2 to +1, then 0. (+2/+1) lies 3.52 eV above the valence-band top and 0.60 eV below the conduction-band bottom. (+1/0) isn't settled: at a charge of 0, a further electron may well be held like the one before it, but this method can't show by how much. It isn't known whether the defect can turn negative.", "Counting from the valence-band top, the study from r²SCAN's energies, in HSE06's gap of 3.4 eV, has (+2/+1) at 3.25 eV; (+1/0) not settled. That puts (+2/+1) 0.13 eV below HSE06's conduction-band bottom. That study's energy at a charge of +1 isn't plain r²SCAN's, whose self-interaction tends to spread a carrier. The trapped electron's energy is taken from its orbital, as calculated in the same structure without that carrier.", "At a charge of +2, it has 6 O at 1.86 to 2.08 Å. At a charge of +1, with one unpaired electron and 82% of the atoms' spin on one Ti, it has 6 O at 1.86 to 2.08 Å.", "The defect's own relaxation in DD-RSH-CAM gained 0.13 eV at +2 and 0.26 eV at +1.", "At a charge of +1 the defect can capture a hole from the valence-band top, which frees 3.52 eV. The atoms then move, by 1.4 amu^½ Å in mass-weighted distance, and give 1.12 eV to phonons, so the emission peaks at 2.39 eV. Of that relaxation, 0.29 eV is the correction for the cell's size, mostly for the ions' polarisation beyond it. The motion and its forces are only those within the cell. By the forces that set off that motion, the phonons' mean energy is 83 meV, and so the Huang–Rhys factor is 14. That makes the band 0.72 eV wide at half its height in the cold, and 0.75 eV at 300 K. The two states' parabolas cross 1.3 eV up, which is the classical barrier to capture without light. Any error in DD-RSH-CAM's gap passes into these energies. Stiff modes rule the phonons' mean energy, so the Huang–Rhys factor is a lower bound. This hybrid's light, as it's calculated here, wasn't checked against measurement."]}, "run_times": ["HSE06 single point, with a search for lower states, in our DFT code (78 atoms): 19 s on one H200.", "HSE06 relaxation, with a search for lower states, in our DFT code, 3 runs (78 to 79 atoms): 16 to 33 s each on one H200.", "HSE06 band edges of the host in our DFT code (6 atoms): 11 s on 16 vCPUs (AMD EPYC).", "HSE06 relaxation of the host's own cell in our DFT code (6 atoms): 34 s on 8 vCPUs (Intel Xeon).", "HSE06 band edges of the host in our DFT code (6 atoms): 11 s on 8 vCPUs (AMD EPYC).", "DD-RSH-CAM single point, with a search for lower states, in our DFT code, 2 runs (78 to 79 atoms): 17 to 27 s each on one H200.", "DD-RSH-CAM relaxation, with a search for lower states, in our DFT code, 3 runs (78 to 79 atoms): 14 to 84 s each on one H200.", "DD-RSH-CAM band edges of the host in our DFT code (6 atoms): 13 s on 16 vCPUs (AMD EPYC).", "DD-RSH-CAM relaxation of the host's own cell in our DFT code (6 atoms): 21 s on 8 vCPUs (AMD EPYC).", "DD-RSH-CAM band edges of the host in our DFT code (6 atoms): 43 s on 8 vCPUs (Intel Xeon).", "HSE06 single point of a reference in our DFT code (2 atoms): 24 s on 8 vCPUs (AMD EPYC).", "r²SCAN single point, with a search for lower states, in our DFT code, 3 runs (78 to 79 atoms): 31 to 114 s each on 8 vCPUs (AMD EPYC, Intel Xeon).", "r²SCAN single point of a reference in our DFT code (2 atoms): 4 s on 8 vCPUs (AMD EPYC)."]}